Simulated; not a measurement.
{"formula": "TiCo2Zn", "space_group": "P4/mmm", "property": "magnetic ground state among collinear orders", "method": {"name": "r²SCAN", "program": "our DFT code", "known_error": "On metals of V to Ni other than oxides and halides in our tests, it told rightly whether a magnet has a net moment or is an antiferromagnet in 82 of 96, made strong magnets' net moments 14% too large on average, and gave moments to 13 of 22 that have no magnetic order. Its competing phases and elements may have used any of our builds. Put on one zero, their energies agreed within 0.13 meV per atom in nine of ten, but about one magnetic run in fifty ended in another state."}, "notes": ["The moments are spins alone, and a site's is that within a sphere whose radius is about 0.4 of its atom's shortest bond.", "r²SCAN puts the magnetic metals Cr, Fe and Co too low in energy beside many of their compounds, so one that has been made can seem unstable, most of all where that element is among its competing phases.", "Plain r²SCAN's moments in the antiferromagnetic metals that we tested were about right where the measured ones are large, but 1 to 2 μB too high where those are about 2 μB or less. Plain r²SCAN also gives moments, small or large, to many metals that have no magnetic order."], "caution": "Some of these results are doubtful; see the notes after them.", "values": {"magnetic_order": "antiferromagnetic", "kind_of_order_is_decided_in_this_method": true, "net_moment_μB_per_formula_unit": 0.0, "site_moments_μB": {"Co": [1.21, -1.21]}, "list_of_orders": [{"order": "the ground state's order (spins opposed in all of the Co–Co pairs at 2.77 Å, all at 2.79 Å and none at 2.95 Å)", "energy_meV_per_magnetic_atom": -92}, {"order": "spins opposed in all of the Co–Ti pairs at 2.51 Å, all of the Co–Co pairs at 2.77 Å, none at 2.79 Å and none at 2.95 Å (0.4 μB on Ti)", "energy_meV_per_magnetic_atom": -73}, {"order": "spins opposed in all of the Co–Co pairs at 2.77 Å, none at 2.79 Å and half at 2.95 Å", "energy_meV_per_magnetic_atom": -47}, {"order": "parallel spins (0.3 μB on Ti and 0.7 μB on Co)", "energy_meV_per_magnetic_atom": 0}]}, "structure": {"cell": {"a": 2.975, "c": 5.607}, "sites": [["Ti", "1a", 0, 0, 0], ["Co", "2h", 0.5, 0.5, 0.2505], ["Zn", "1b", 0, 0, 0.5]], "relaxed_in": "r²SCAN", "starting_structure": "a calculated one from the Open Quantum Materials Database"}, "ground_state": {"method": "r²SCAN", "program": "our DFT code", "energy_above_hull_meV_per_atom": 13}, "repeats": [{"of": "relaxation and ground state", "report": ["VASP relaxed TiCo₂Zn again in r²SCAN, from our DFT code's structure but with its own starting spins, with VASP's own PAW files and energies of the elements. Our DFT code's values are in brackets.", "It has space group P4/mmm, with a = 2.976 Å (2.975 Å), c = 5.613 Å (5.607 Å), and no atom shifted by more than 0.003 Å within the cell.", "Formation energy: −0.275 eV per atom (−0.275).", "Volume: 12.42 Å³ per atom (12.41).", "Gap: 0.00 eV (0.00).", "Net moment: 0.00 μB per formula unit (0.00).", "Largest site moment: 1.23 μB (1.21).", "Magnetism: antiferromagnetic, with no net moment. Spins are opposed in all of the Co–Co pairs at 2.81 Å and in none at 2.98 Å. The spins form alternating (001) layers, 2.8 Å apart. The moments within atomic spheres, whose radii are about 0.4 of each atom's shortest bond and so grow with it, are Co ±1.23 μB.", "This is the lowest state found from 16 collinear starts. On the structure relaxed from parallel spins, rougher runs with fewer k-points give the states these energies in meV per Co, by the share of pairs that are opposed: this order (all of Co–Co at 2.76 Å, all at 2.79 Å and none at 2.96 Å), −102; all of Co–Ti at 2.52 Å, all of Co–Co at 2.76 Å, none at 2.79 Å and none at 2.96 Å (0.4 μB on Ti), −82; all of Co–Co at 2.76 Å, none at 2.79 Å and half at 2.96 Å, −51; parallel (0.3 μB on Ti and 0.7 μB on Co), 0. With each relaxed and with the full k-points, this state lies 105 meV per Co below parallel spins. The list leaves out further states, from −36 up."], "run_times": {"this_calculation": ["VASP, r²SCAN single point, 17 runs (light settings): from 67 s (4 atoms, 648 k-points) to 2.1 h (8 atoms, 360 k-points, spin-polarised) on 4 vCPUs, summing to 4.1 h.", "VASP, r²SCAN single point, 2 runs (8 atoms, spin-polarised, light settings): 7.7 min (360 k-points) and 8.0 min (400 k-points) on 16 vCPUs (AMD EPYC).", "The learned potential PET-OMat, finite-difference Hessian to precondition DFT's relaxation, 7 runs: from 7 s to 14 s (both of those: 4 atoms) on 4 vCPUs, summing to 67 s.", "VASP, r²SCAN relaxation, 7 runs (spin-polarised): from 1.8 min (4 atoms, 384 k-points, 3 steps) to 14 min (8 atoms, 192 k-points, 4 steps) on 16 vCPUs, summing to 45 min.", "VASP, r²SCAN single point with band energies (4 atoms, 2,250 k-points, bands at 214 k-points, spin-polarised): 4.7 min on 16 vCPUs (AMD EPYC).", "Together these used 34 vCPU-hours."]}}], "notes_on_the_results": {"notes": ["By their coarse meshes of k-points, the list's energies can be several meV off.", "The crystal lies 13 meV per atom above another structure of this formula, one from the Materials Project in space group Fm-3m.", "Spins are opposed in all of the Co–Co pairs at 2.80 Å and in none at 2.98 Å. The spins form alternating (001) layers, 2.8 Å apart.", "This is the lowest state found from 16 collinear starts. The list's distances and energies, per Co, are from rougher runs with fewer k-points, on the structure relaxed from parallel spins. With the two compared states relaxed and with the full k-points, this state lies 100 meV per Co below parallel spins. The list leaves out further states, from −32 up."]}}